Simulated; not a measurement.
{"formula": "La3Pt4As2", "space_group": "C2/m", "property": "optical response and colour of a metal", "method": {"name": "r²SCAN", "program": "dft", "known_error": "In our tests on 21 metals, its reflectance near 633 nm missed the measured one by 4 percentage points in the median, but by 19 to 28 in copper, TiN and AuAl₂, and in an earlier test by 38 in VN."}, "notes": ["The spectrum is that of independent particles, without local fields or spin–orbit coupling. The free electrons' damping isn't calculated, but taken as 0.1 eV. The transitions between bands are smeared by 0.1 eV, and their lifetimes, which would smooth peaks and dips, are left out.", "A reflectance is a flat surface's at normal incidence, and the colour is that of its mirror reflection in daylight. They and ε are means over polarisations. The film is free-standing and has that mean ε, and the sunlight is AM1.5G. The sphere is far smaller than the wavelength, and a value for a range is a mean over photon energy. The dip is the lowest clear local minimum from 390 to 750 nm, and its place is only rough.", "r²SCAN misplaces the f levels of La, so the transitions from or to them are unreliable.", "The lowest plasmon is taken as the first energy at which ε₁ rises through zero with an ε₂ under 2, or under 5 if that zero is sharp. The strongest peak of energy loss can lie far higher. Over 8 eV ε₁ often grazes zero, so the plasmon can be many eV wide, and another zero could have counted. Its energy hasn't been tested against measurement."], "values": {"unscreened_plasma_energy_of_free_electrons_eV": 3.11, "least_unscreened_plasma_energy_over_polarisations_eV": 1.16, "polarisation_of_plasmon_and_onset": "in the direction in which the crystal conducts best", "lowest_plasmon_eV": 13.46, "interband_onset_eV": null, "reflectance_percent": {"450 nm": 40, "550 nm": 45, "633 nm": 49, "650 nm": 50}, "permittivity_at_633_nm": {"ε1": 2.2, "ε2": 17}, "dip_in_reflectance": {"wavelength_nm": 410, "reflectance_percent": 40}, "interband_ε2": {"0.5 eV": 30, "0.75 eV": 28, "1 eV": 25, "1.25 eV": 22, "1.5 eV": 20, "2 eV": 17, "3 eV": 11, "5 eV": 9.1}, "colour_CIELAB": {"L*": 73, "a*": 2, "b*": 6, "C*": 6}, "sunlight_absorbed_by_an_opaque_piece_percent": 50, "daylight_through_a_10_nm_film_percent": 31, "width_of_hyperbolic_range_eV": 0.17, "absorption_of_a_small_sphere_in_water_um2_per_um3": {"400 to 700 nm": 15, "700 to 1350 nm": 5.3}, "mean_interband_ε2_from_800_to_2500_nm": 25}, "structure": {"cell": {"a": 11.249, "b": 4.315, "c": 8.776, "beta": 106.46}, "sites": [["La", "2a", 0, 0, 0], ["La", "4i", 0.3363, 0, 0.3336], ["Pt", "4i", 0.0544, 0, 0.3837], ["Pt", "4i", 0.2818, 0, 0.9317], ["As", "4i", 0.3896, 0, 0.7187]], "relaxed_in": "r²SCAN", "starting_structure": "a calculated one from the Alexandria database"}, "ground_state": {"method": "r²SCAN", "program": "dft", "energy_above_hull_meV_per_atom": 40, "magnetic_order": "none"}, "notes_on_the_results": {"notes": ["The free electrons' plasma energy is 3.11 eV (4.6 along b, 2.5 at 33° from c and 1.2 at 49° from a). The plasmon is given for light polarised in the direction in which the crystal conducts best. That polarisation's ε₁ first rises through zero at 0.92 eV, but with an ε₂ of 22 that is too damped to count as a plasmon. The lowest zero that is sharp, or has little loss, is the plasmon at 13.46 eV.", "Up to 8 eV, the mean ε₂ of the transitions between bands has a local peak of 29 at 0.6 eV. For light polarised in the direction in which the crystal conducts best, the ε₂ of the transitions between bands is already over 1 at 0.3 eV, the lowest energy that is looked at, so no onset is given. A clear window, in which it stays under 1 just above the plasmon, is looked for only where the plasmon lies under 5 eV.", "At 633 nm, depending on the polarisation, the reflectance runs from 47 to 51%, a contrast of 4 points.", "The absorption of a small sphere of it in water has no strong, clear peak between 0.5 and 5 eV, but rises to 52 μm² per μm³ by 5 eV. The sphere's plasmon needs ε₁ near −3.5 and a small ε₂.", "From 0.37 eV to 0.54 eV the crystal is hyperbolic: ε₁ is negative for one polarisation and positive for another, and in both larger in size than ε₂. The loss matters least at 0.42 eV, where ε is −76 + 47i along b and 19 + 12i at 31° from a. Its lower end is set by the positive ε₁, and just beyond it ε is 16 + 17i nearly perpendicular to the bc plane. Its upper end is set by the positive ε₁, and just beyond it ε is 21 + 26i nearly perpendicular to the bc plane."]}, "run_times": {"this_property": ["r²SCAN single point with independent-particle optics (9 atoms, 300 k-points, 183 bands, k·p interpolation between the k-points): 4.1 min on 4 vCPUs (AMD EPYC)."]}}